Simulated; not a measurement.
{"formula": "Ca4AlN", "space_group": "Cmcm", "property": "relaxed structure and formation energy", "method": {"name": "r²SCAN+rVV10", "program": "dft", "known_error": "On layered crystals in our tests, it missed measured formation enthalpies by 0.08 eV per atom and volumes by 1.9% on average. Its competing phases and elements may have used any of our builds. Put on one zero, their energies agreed within 0.13 meV per atom in nine of ten, but about one magnetic run in fifty ended in another state."}, "notes": ["A learned potential took the relaxation's first steps, and DFT finished it. No distortion of lower symmetry was looked for, except any that an order of spins or orbitals brings, so the crystal may be unstable against one.", "The hull is built from a list of measured and predicted phases of these elements, in the same method. Most of those were relaxed by a learned potential and then loosely by DFT, which in a few left the potential's cell as it was.", "The states at the Fermi level are averaged over about 0.1 eV.", "A label such as Ca1 counts that element's sites, in the structure's order.", "The formation energy is relative to fcc Ca, fcc Al and N₂ molecules.", "Our list of phases has no other structure of this formula, so none was compared.", "r²SCAN+rVV10 can give a metal moments that are too large, or that the real one lacks, and can choose the wrong order."], "caution": "Some of these results are doubtful; see the notes after them.", "values": {"formation_energy_eV_per_atom": -0.56, "energy_above_hull_meV_per_atom": 19, "cohesive_energy_eV_per_atom": 3.46, "band_gap_eV": 0.0, "states_at_fermi_level_per_eV_per_atom": 0.36, "unenhanced_sommerfeld_coefficient_mJ_per_K2_per_mol_of_atoms": 0.86, "density_g_per_cm3": 2.15, "volume_Å3_per_atom": 25.92, "magnetic_order": "ferromagnetic", "kind_of_order_is_decided_in_this_method": false, "net_moment_μB_per_formula_unit": 0.1, "dimensions_of_bonding": 2, "is_polar": false, "nearest_neighbours_Å": {"Ca–N": 2.3, "Ca–Al": 3.29}, "neighbours": {"Ca1": "2 N at 2.42 Å (180° apart), 8 Ca (2 at 3.24, 4 at 3.41 and 2 at 3.49 Å) and 4 Al at 3.71 Å", "Ca2": "2 N at 2.51 Å (173° apart), 8 Ca (4 at 3.41 and 4 at 3.48 Å) and 3 Al (2 at 3.54 and 1 at 3.63 Å)", "Ca3": "1 N at 2.30 Å, 1 Ca at 3.24 Å and 2 Al at 3.29 Å", "Al": "11 Ca at 3.29 to 3.71 Å", "N": "6 Ca (2 at 2.30, 2 at 2.42 and 2 at 2.51 Å) [NCa₆ octahedron, angles 87 to 94°]"}, "lowest_mixture_of_other_formulas": [{"formula": "Ca8Al3", "space_group": "P-1", "share_of_atoms": 0.532, "formation_energy_eV_per_atom": -0.186, "structure_is_from": "the Materials Project"}, {"formula": "Ca2N", "space_group": "R-3m", "share_of_atoms": 0.371, "formation_energy_eV_per_atom": -0.931, "structure_is_from": "the Materials Project"}, {"formula": "Ca3Al2N4", "space_group": "P2_1/c", "share_of_atoms": 0.097, "formation_energy_eV_per_atom": -1.393, "structure_is_from": "the Materials Project"}], "energy_above_that_mixture_meV_per_atom": 19}, "structure": {"cell": {"a": 5.016, "b": 17.777, "c": 6.975}, "sites": [["Ca", "4a", 0, 0, 0], ["Ca", "4c", 0, 0.4143, 0.25], ["Ca", "8f", 0, 0.1825, 0.509], ["Al", "4c", 0, 0.6183, 0.25], ["N", "4c", 0, 0.906, 0.25]], "relaxed_in": "r²SCAN+rVV10", "before_relaxation": {"source": "a calculated one from the Alexandria database", "space_group": "Cmcm", "cell": {"a": 5.059, "b": 17.946, "c": 7.004}, "sites": [["Ca", "4a", 0, 0, 0], ["Ca", "4c", 0, 0.4138, 0.25], ["Ca", "8f", 0, 0.1818, 0.5075], ["Al", "4c", 0, 0.6184, 0.25], ["N", "4c", 0, 0.9057, 0.25]]}}, "notes_on_the_results": {"notes": ["In a separate calculation of its elastic constants at 0 K, a strain lowered the structure's energy, so it came out mechanically unstable. These values are for it undistorted.", "The strongest bonds, judged by their lengths, form layers, and the shortest contact between those is Ca–Ca at 3.47 Å.", "The relaxed crystal is itself among the listed phases, one from Alexandria.", "The magnetic order is undecided, since no order with opposed spins was tried.", "The Ca–Ca contact of 3.47 Å isn't counted as a bond, but is at most 5% longer than the bonds in Ca metal, so the crystal's bonding may well be three-dimensional after all."]}, "run_times": {"relaxation_and_ground_state": ["The learned potential PET-MAD, first guess at the structure, which DFT may not use (12 atoms): 22 s on 4 vCPUs (AMD EPYC).", "r²SCAN+rVV10 single point, 2 runs (12 atoms): 10 s (135 k-points, light settings) and 22 s (36 k-points, spin-polarised) on 4 vCPUs (AMD EPYC).", "r²SCAN+rVV10 single point, 4 runs (12 atoms): from 9 s (135 k-points, spin-polarised, light settings) to 24 s (320 k-points, spin-polarised) on 16 vCPUs (AMD EPYC), summing to 54 s.", "r²SCAN+rVV10 relaxation, 2 runs (12 atoms, 144 k-points): 14 s (6 steps) and 21 s (spin-polarised, 5 steps) on 16 vCPUs (AMD EPYC).", "r²SCAN+rVV10 single point with band energies (12 atoms, 320 k-points, bands at 152 k-points, spin-polarised): 40 s on 16 vCPUs (AMD EPYC).", "Together these used 38 vCPU-minutes."]}}